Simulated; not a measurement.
{"material": "amorphous SiO₂/largely crystalline HfO₂ with an oxide layer of 75% B and 25% Ti", "family": "dipole layers between amorphous silica and largely crystalline hafnia", "design": {"dopant": "B", "codopant": "Ti", "share": 25}, "added_cations_1e14_per_cm2": {"B": 5.44, "Ti": 1.81}, "method": "Learned potentials made this structure. NEP89 quenched the two films, and PET-MAD relaxed them, and then, with every mass set to 25 u, melted the middle of the stack at 5000 K, held it at 3200 K for 4.5 ps, cooled it to 1400 K in 9 ps and then to 100 K, and relaxed it. r²SCAN at 500 eV (PAW, Γ point, dipole correction) then relaxed it for up to 12 steps, towards 0.12 eV/Å. Atoms tagged 0 stayed where the potentials put them, and those tagged 2 moved as one body. The undoped stacks' and crystalline oxides' values were calculated beforehand in the DFT code, with the same PAW files. A threshold shift is the vacuum step of a blank, which is the same stack with a layer of HfO₂, less this stack's.", "check_against_measurements": "This method missed its check: for six elements, differences between mean shifts were 0.32 V off, where 0.25 was allowed and predicting no change gives 0.44. That supports a large change's direction, and not its size. The other quantities are unchecked. No measured shift was compared for B. Measured with Ti alone, in other stacks: about +0.25 V for 1 nm of its oxide (Maeng et al., Applied Physics Letters 96, 082905, 2010).", "limits": "There is no silicon channel, gate metal or fixed charge, and the layer was put at the interface by hand. The potentials have no explicit long-range electrostatics. PET-MAD's energies favour large dipoles more than r²SCAN's do, so it probably exaggerates differences between layers. The slab's free faces can set its gap. The melt's height is fixed by an assumed volume for each oxide, which the added thickness mostly repeats.", "note": "This is one small glass. Its step scatters from glass to glass by 0.6 to 1.2 V, depending on the layer, so only the mean of many is a prediction. A state's shares are as the DFT code divides it among the atoms, and another division would give other shares.", "zero_of_the_shifts": "The blank only adds HfO₂ to HfO₂, which should shift nothing, yet its vacuum step lies 0.26 ± 0.05 V from that of the stack with no layer, for an unknown cause. So the zero of these shifts is unsure by about that much, and those from the blank were mostly more negative than the measured ones. This layer's mean shift is negative from the blank and positive from the stack with no layer, so the calculation doesn't show which way it moves a threshold.", "threshold_shift_of_all_cells_V": {"mean": -0.088, "standard_error": 0.072, "cells": 128, "mean_from_the_stack_with_no_layer": 0.177}, "r2SCAN": {"vacuum_step_hafnia_less_silica_eV": -0.84, "slab_gap_eV": 3.895, "highest_filled_state_shares": {"O": 0.94, "Si": 0.01, "Hf": 0.04, "B": 0.01, "Ti": 0.0}, "lowest_empty_state_shares": {"O": 0.21, "Si": 0.01, "Hf": 0.01, "B": 0.01, "Ti": 0.76}, "threshold_shift_V": -0.85, "largest_force_left_eV_per_angstrom": 0.088, "dopants": {"B": {"effective_coordination_number": 2.97, "oxygen_bond_angstrom": 1.37, "share_of_its_oxygens_on_Si": 0.28, "share_of_its_oxygens_on_Hf": 0.61}, "Ti": {"effective_coordination_number": 3.57, "oxygen_bond_angstrom": 1.796, "share_of_its_oxygens_on_Si": 0.29, "share_of_its_oxygens_on_Hf": 0.43}}, "Si_O_Si_bridges": 43, "oxygens_on_one_Si": 10, "O_O_bonds": 0}, "structure_from_the_learned_potentials": {"cell_angstrom": [10.5, 10.5, 29.0], "elements": "O O O O O O O O O Si O O Si Si O Si Si Si O O O O O O O Si O O O O O Si O O O O O O O O O O Si Si Si O Si O O O Si O O O Si Si O O Si Si Si O Si O Si Si O O Si O Si Si O Hf O O O O O O O Hf Hf O O O Hf Hf O Hf O O O Hf Hf O Hf O O O Hf O O O O O O Hf O O O O Hf O O Hf O Hf Hf O O O O Hf O Hf O O O O O Hf O Hf Hf O Hf Hf O Hf O Hf O O O B B O Ti B O B O O O O B O O O Ti O B O O", "tags": "100100010010101110101101110110001101111000110010000000101110111110110000222121121221112121122211111112121211212221111122122112111222221221222122111111111111111111111", "positions_angstrom": [[1.2, 0.803, 14.419], [7.977, 2.748, 7.074], [0.426, 9.484, 7.656], [1.789, 8.334, 10.632], [2.584, 2.646, 5.946], [4.185, 0.449, 6.407], [9.515, 9.741, 5.469], [1.726, 5.76, 10.112], [2.039, 4.202, 7.972], [7.746, 1.691, 8.269], [10.106, 9.682, 13.093], [6.371, 1.012, 7.812], [2.994, 1.847, 9.444], [0.568, 9.525, 6.03], [2.958, 5.309, 14.871], [5.032, 4.323, 9.497], [1.621, 6.849, 11.291], [9.56, 9.828, 8.444], [5.893, 0.273, 10.492], [1.297, 8.131, 5.532], [8.507, 6.396, 10.234], [4.319, 2.825, 9.068], [8.597, 4.931, 5.832], [8.263, 8.093, 12.192], [7.622, 2.058, 9.856], [1.34, 2.759, 11.917], [0.085, 3.268, 6.444], [3.649, 7.794, 14.578], [4.304, 8.774, 10.834], [8.351, 9.051, 7.688], [9.152, 0.88, 8.274], [5.559, 10.349, 7.065], [2.222, 2.684, 13.321], [0.167, 6.494, 11.926], [2.138, 6.81, 7.708], [3.127, 0.408, 10.225], [9.396, 9.071, 9.917], [6.451, 2.354, 12.144], [0.481, 1.374, 11.944], [9.245, 4.48, 8.416], [2.243, 1.184, 8.098], [7.773, 6.522, 7.783], [8.294, 8.002, 10.509], [2.863, 9.517, 11.031], [9.147, 3.828, 6.908], [1.614, 5.299, 5.649], [5.797, 3.82, 12.414], [8.038, 7.598, 5.447], [1.598, 0.23, 5.696], [6.657, 4.666, 9.043], [1.607, 3.85, 6.454], [4.051, 5.562, 8.966], [10.165, 6.702, 6.812], [6.602, 9.758, 5.926], [7.011, 1.24, 11.141], [1.216, 6.734, 6.373], [2.153, 2.768, 10.508], [2.268, 9.959, 12.481], [5.522, 9.314, 9.9], [2.69, 1.112, 6.529], [2.581, 6.672, 14.116], [2.682, 6.582, 12.485], [8.489, 9.601, 13.031], [6.788, 8.331, 10.078], [0.874, 0.151, 12.967], [8.066, 5.465, 8.964], [4.927, 4.247, 11.106], [7.995, 0.253, 11.987], [8.619, 6.443, 6.41], [5.19, 9.317, 8.297], [2.451, 5.576, 8.72], [8.099, 9.102, 6.076], [5.635, 4.037, 21.736], [4.165, 7.537, 23.123], [2.87, 2.29, 23.498], [4.132, 9.344, 19.665], [5.312, 9.287, 23.549], [7.273, 4.176, 17.879], [4.994, 3.706, 13.789], [8.165, 4.038, 21.546], [10.145, 3.771, 18.557], [6.752, 5.787, 22.027], [1.501, 2.29, 22.024], [0.307, 5.958, 16.401], [6.961, 5.838, 19.86], [5.601, 7.537, 16.775], [1.502, 9.289, 22.021], [0.487, 5.622, 18.305], [0.063, 2.287, 23.55], [3.534, 0.743, 19.412], [8.133, 9.321, 17.753], [2.87, 9.292, 23.496], [2.869, 5.793, 23.497], [4.165, 0.537, 23.126], [8.423, 4.176, 19.504], [1.951, 2.388, 19.854], [3.204, 4.174, 19.468], [2.849, 7.775, 17.467], [4.37, 5.947, 19.197], [5.234, 0.567, 18.014], [6.041, 5.865, 17.956], [2.915, 7.539, 21.539], [9.487, 5.871, 19.714], [5.31, 5.786, 23.549], [9.65, 9.367, 19.912], [8.12, 5.79, 23.503], [7.228, 2.234, 19.776], [7.81, 8.24, 16.091], [0.385, 4.04, 21.737], [7.03, 9.178, 19.98], [0.386, 7.539, 21.736], [0.064, 9.289, 23.549], [9.416, 7.538, 23.129], [5.012, 1.908, 16.145], [2.086, 4.14, 17.827], [6.06, 2.551, 17.866], [9.628, 7.832, 15.562], [1.077, 2.289, 17.727], [4.164, 4.036, 23.127], [8.165, 0.539, 21.544], [10.494, 7.748, 18.52], [8.121, 2.29, 23.504], [8.167, 7.538, 21.545], [3.91, 3.711, 15.412], [4.544, 2.657, 19.282], [6.752, 2.289, 22.029], [1.529, 9.055, 19.832], [2.37, 0.774, 17.88], [1.85, 5.856, 19.859], [2.915, 0.539, 21.54], [5.637, 0.539, 21.737], [9.418, 0.537, 23.127], [0.386, 0.539, 21.733], [1.5, 5.79, 22.023], [3.199, 7.693, 19.44], [5.312, 2.288, 23.553], [6.753, 9.288, 22.026], [8.13, 0.246, 19.264], [5.639, 7.538, 21.736], [9.415, 4.038, 23.13], [8.121, 9.291, 23.502], [8.414, 7.67, 19.355], [2.912, 4.039, 21.542], [0.062, 5.789, 23.551], [4.952, 4.314, 17.046], [4.832, 0.641, 16.677], [0.273, 8.776, 19.365], [7.725, 9.482, 14.412], [7.946, 6.245, 13.242], [9.18, 1.603, 17.292], [7.842, 6.775, 17.616], [1.841, 1.992, 14.488], [7.803, 1.468, 17.359], [0.465, 4.103, 12.017], [6.897, 5.01, 12.479], [1.1, 7.174, 14.508], [0.174, 6.973, 15.512], [9.841, 1.16, 18.484], [4.402, 10.094, 15.97], [10.022, 2.086, 16.381], [4.043, 8.326, 16.236], [7.255, 6.651, 14.732], [10.381, 5.255, 12.47], [9.456, 5.237, 13.463], [2.226, 2.527, 15.682]]}, "structure_after_r2SCAN": {"cell_angstrom": [10.5, 10.5, 29.0], "elements": "O O O O O O O O O Si O O Si Si O Si Si Si O O O O O O O Si O O O O O Si O O O O O O O O O O Si Si Si O Si O O O Si O O O Si Si O O Si Si Si O Si O Si Si O O Si O Si Si O Hf O O O O O O O Hf Hf O O O Hf Hf O Hf O O O Hf Hf O Hf O O O Hf O O O O O O Hf O O O O Hf O O Hf O Hf Hf O O O O Hf O Hf O O O O O Hf O Hf Hf O Hf Hf O Hf O Hf O O O B B O Ti B O B O O O O B O O O Ti O B O O", "tags": "100100010010101110101101110110001101111000110010000000101110111110110000222121121221112121122211111112121211212221111122122112111222221221222122111111111111111111111", "positions_angstrom": [[1.442, 1.029, 14.321], [7.977, 2.748, 7.074], [0.426, 9.484, 7.656], [1.838, 8.45, 10.551], [2.584, 2.646, 5.946], [4.185, 0.449, 6.407], [9.515, 9.741, 5.469], [1.751, 5.837, 10.11], [2.039, 4.202, 7.972], [7.746, 1.691, 8.269], [10.232, 9.853, 13.042], [6.371, 1.012, 7.812], [3.021, 1.903, 9.402], [0.568, 9.525, 6.03], [3.283, 5.69, 14.777], [5.047, 4.344, 9.491], [1.732, 6.976, 11.25], [9.56, 9.828, 8.444], [5.96, 0.32, 10.477], [1.297, 8.131, 5.532], [8.551, 6.418, 10.216], [4.36, 2.851, 9.04], [8.597, 4.931, 5.832], [8.387, 8.183, 12.164], [7.633, 2.146, 9.819], [1.367, 2.901, 11.792], [0.085, 3.268, 6.444], [4.173, 8.078, 14.312], [4.356, 8.843, 10.827], [8.351, 9.051, 7.688], [9.152, 0.88, 8.274], [5.559, 10.349, 7.065], [2.316, 2.924, 13.13], [0.328, 6.618, 11.983], [2.138, 6.81, 7.708], [3.203, 0.503, 10.219], [9.44, 9.074, 9.901], [6.528, 2.446, 12.13], [0.583, 1.48, 11.874], [9.245, 4.48, 8.416], [2.243, 1.184, 8.098], [7.773, 6.522, 7.783], [8.337, 8.021, 10.494], [2.928, 9.602, 10.994], [9.147, 3.828, 6.908], [1.614, 5.299, 5.649], [5.921, 3.947, 12.383], [8.038, 7.598, 5.447], [1.598, 0.23, 5.696], [6.657, 4.666, 9.043], [1.607, 3.85, 6.454], [4.051, 5.562, 8.966], [10.165, 6.702, 6.812], [6.602, 9.758, 5.926], [7.058, 1.328, 11.111], [1.216, 6.734, 6.373], [2.154, 2.878, 10.376], [2.364, 10.037, 12.449], [5.575, 9.358, 9.895], [2.69, 1.112, 6.529], [2.979, 7.034, 13.962], [2.909, 6.79, 12.346], [8.629, 9.74, 12.906], [6.83, 8.362, 10.083], [1.013, 0.305, 12.929], [8.066, 5.465, 8.964], [4.986, 4.302, 11.099], [8.129, 0.36, 11.849], [8.619, 6.443, 6.41], [5.19, 9.317, 8.297], [2.451, 5.576, 8.72], [8.099, 9.102, 6.076], [6.26, 4.471, 21.451], [4.79, 7.972, 22.838], [3.494, 2.725, 23.213], [4.734, 9.741, 19.392], [5.937, 9.722, 23.264], [7.826, 4.575, 17.611], [5.128, 3.92, 13.761], [8.789, 4.473, 21.261], [10.755, 4.187, 18.302], [7.376, 6.222, 21.742], [2.126, 2.725, 21.738], [0.705, 6.355, 16.144], [7.564, 6.23, 19.599], [6.099, 7.998, 16.65], [2.127, 9.724, 21.736], [1.077, 6.042, 18.018], [0.688, 2.722, 23.265], [4.122, 1.14, 19.168], [8.727, 9.718, 17.475], [3.495, 9.726, 23.211], [3.493, 6.228, 23.212], [4.79, 0.972, 22.841], [9.012, 4.592, 19.218], [2.525, 2.852, 19.566], [3.81, 4.575, 19.167], [3.365, 8.129, 17.188], [4.963, 6.372, 18.986], [5.818, 0.939, 17.781], [6.598, 6.258, 17.73], [3.54, 7.974, 21.254], [10.091, 6.284, 19.416], [5.935, 6.221, 23.264], [10.263, 9.813, 19.616], [8.744, 6.224, 23.218], [7.841, 2.658, 19.499], [8.191, 8.589, 15.938], [1.01, 4.474, 21.452], [7.638, 9.595, 19.698], [1.011, 7.974, 21.451], [0.688, 9.723, 23.264], [10.041, 7.973, 22.844], [5.392, 2.327, 16.009], [2.717, 4.503, 17.462], [6.604, 2.955, 17.623], [9.918, 8.103, 15.19], [1.601, 2.664, 17.465], [4.789, 4.471, 22.842], [8.79, 0.973, 21.259], [11.1, 8.17, 18.243], [8.746, 2.725, 23.219], [8.791, 7.972, 21.26], [4.168, 4.098, 15.439], [5.139, 3.033, 19.091], [7.377, 2.724, 21.744], [2.137, 9.478, 19.552], [2.934, 1.172, 17.659], [2.455, 6.249, 19.556], [3.54, 0.974, 21.255], [6.262, 0.974, 21.452], [10.042, 0.972, 22.842], [1.011, 0.973, 21.448], [2.125, 6.225, 21.738], [3.799, 8.106, 19.163], [5.936, 2.722, 23.268], [7.378, 9.723, 21.741], [8.711, 0.659, 18.989], [6.264, 7.972, 21.451], [10.04, 4.473, 22.845], [8.746, 9.726, 23.217], [9.031, 8.09, 19.099], [3.537, 4.474, 21.257], [0.687, 6.224, 23.266], [5.434, 4.71, 16.934], [5.301, 1.031, 16.481], [0.881, 9.208, 19.079], [7.817, 9.715, 14.263], [8.09, 6.354, 13.248], [9.695, 2.027, 16.983], [8.391, 7.165, 17.411], [2.083, 2.233, 14.312], [8.328, 1.863, 17.071], [0.43, 4.2, 11.871], [7.038, 5.128, 12.417], [1.569, 7.698, 14.383], [0.555, 7.37, 15.255], [10.39, 1.559, 18.16], [4.857, 10.488, 15.768], [10.51, 2.576, 16.097], [4.544, 8.702, 15.969], [7.482, 6.788, 14.761], [10.478, 5.357, 12.444], [9.594, 5.349, 13.472], [2.58, 2.78, 15.467]]}, "run_times": ["melt and quench of 2 cells with the learned potential PET-MAD, 64 runs (165 atoms): 2,406 to 5,073 s each on 4 vCPUs (AMD EPYC, Intel Xeon).", "r²SCAN relaxation, 128 runs (165 atoms): 118 to 1,093 s each on 16 vCPUs (AMD EPYC, Intel Xeon).", "HSE06 single point, 4 runs (165 atoms): 463 to 652 s each on 16 vCPUs (AMD EPYC, Intel Xeon)."]}